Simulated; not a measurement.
{"formula": "NiSnP", "space_group": "P2_1/c", "property": "orbital make-up of the electronic states", "method": {"name": "r²SCAN, with Löwdin's projections of the states", "program": "our DFT code", "known_error": "In our tests on 61 crystals, our DFT code and VASP agreed within 0.05 eV on a centre and 1 point on a share nine times in ten, but another choice of orbitals often changes a share by 10 to 60% of itself, and typically moves a centre by 0.1 eV, or by 0.3 for an early metal's d and 0.7 for a metal's p."}, "notes": ["Our DFT code projects the states on free atoms' orbitals, made orthogonal by Löwdin's method, and our own script averages over energy, so counts and shares are approximate.", "A shell's centre is the mean energy of the middle 80% of its filled states, over all its element's atoms, and its marks are the means around their 10% and 90% points. Its count includes its share of the bonds, so a formally empty shell has one too.", "Energies are from the Fermi level, and states are counted down to −12 eV, or −17 for Sn 5s, Sn 5p and P 3p. A shell may have gaps between its marks, so its centre is a mean and needn't be a level. Weight in a distant band can pull a mark far out, and the centre too.", "Densities of states are of both spins, and are converged to about 5%, except beside narrow peaks and in dips. Those at the Fermi level are averaged over about 0.1 eV, so beside a steep edge they take in its tail.", "The rest of the states lies in shells that aren't named, such as most elements' outer s, or in no orbital, as between the atoms. Most metals' empty p shells aren't projected on, so their neighbours' counts and shares take in part of that weight.", "These states are calculated without spin–orbit coupling, which would split Sn 5p.", "The remaining notes are on the crystal's structure and ground state.", "r²SCAN puts grey tin, the reference for Sn, about 0.1 eV per atom too far below white tin, the metal (against the real difference in Mehl et al., arXiv:2010.07168). So a metal's formation energy can be about 0.1 eV too high for each Sn atom, as our fit to measured intermetallics also finds, with a wide scatter. That changes its energy above the hull only where elemental Sn is a competing phase."], "structure": {"cell": {"a": 6.101, "b": 6.036, "c": 6.117, "beta": 116.81}, "sites": [["Ni", "4e", 0.1961, 0.0237, 0.2033], ["Sn", "4e", 0.342, 0.6311, 0.1442], ["P", "4e", 0.1499, 0.1394, 0.8377]], "relaxed_in": "r²SCAN", "starting_structure": "a calculated one from the Alexandria database"}, "values": {"filled_shells": {"Ni 3d": {"electrons_per_atom": 8.8, "centre_eV": -2.76, "lower_mark_eV": -4.5, "upper_mark_eV": -1.5}, "Sn 5s": {"electrons_per_atom": 1.5, "centre_eV": -7.1, "lower_mark_eV": -10.5, "upper_mark_eV": -2.9}, "Sn 5p": {"electrons_per_atom": 2.4, "centre_eV": -3.76, "lower_mark_eV": null, "upper_mark_eV": -0.8}, "P 3p": {"electrons_per_atom": 3.7, "centre_eV": -3.88, "lower_mark_eV": -7.2, "upper_mark_eV": -0.9}}, "states_at_the_fermi_level_per_eV_per_atom": 0.15, "mean_states_per_eV_per_atom_in_ranges_from_the_fermi_level": {"−1.5 to 0 eV": 0.45, "−0.3 to 0 eV": 0.19, "0 to 0.3 eV": 0.21, "0 to 1.5 eV": 0.38}, "shares_at_the_fermi_level_percent": {"P 3p": 36, "Ni 3d": 34, "Sn 5p": 19, "Sn 5s": 4, "the rest": 7}, "states_at_the_fermi_level_per_eV_per_atom_of_its_element": {"Ni 3d": 0.15, "Sn 5s": 0.018, "Sn 5p": 0.084, "P 3p": 0.16}}, "ground_state": {"method": "r²SCAN", "program": "our DFT code", "energy_above_hull_meV_per_atom": 33, "magnetic_order": "none"}, "notes_on_the_results": {"notes": ["Part of Sn 5p lies far down, among the s bands, which pull its lower mark down to −10.0 eV, so that isn't given as a value.", "Within 1.5 eV of the Fermi level the density of states, per eV and atom and averaged over about 0.1 eV, is highest (0.79) at the lower end of that range. Within 1.5 eV of the Fermi level it is lowest (0.13) at −0.05 eV."]}, "run_times": {"this_property": ["Our DFT code, r²SCAN single point with density of states (12 atoms, 294 k-points, 1,584-point k-mesh for the density of states): 49 s on 16 vCPUs (AMD EPYC)."]}}